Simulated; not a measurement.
{"formula": "Ti3V3Sn2", "space_group": "R32", "property": "orbital make-up of the electronic states", "method": {"name": "r²SCAN, with Löwdin's projections of the states", "program": "our DFT code", "known_error": "In our tests on 61 crystals, our DFT code and VASP agreed within 0.05 eV on a centre and 1 point on a share nine times in ten, but another choice of orbitals often changes a share by 10 to 60% of itself, and typically moves a centre by 0.1 eV, or by 0.3 for an early metal's d and 0.7 for a metal's p."}, "notes": ["Our DFT code projects the states on free atoms' orbitals, made orthogonal by Löwdin's method, and our own script averages over energy, so counts and shares are approximate.", "A shell's centre is the mean energy of the middle 80% of its filled states, over all its element's atoms, and its marks are the means around their 10% and 90% points. Its count includes its share of the bonds, so a formally empty shell has one too.", "Energies are from the Fermi level, and states are counted down to −17 eV. A shell may have gaps between its marks, so its centre is a mean and needn't be a level. Weight in a distant band can pull a mark far out, and the centre too.", "Densities of states are of both spins, and are converged to about 5%, except beside narrow peaks and in dips. Those at the Fermi level are averaged over about 0.1 eV, so beside a steep edge they take in its tail.", "The rest of the states lies in shells that aren't named, such as most elements' outer s, or in no orbital, as between the atoms. Most metals' empty p shells aren't projected on, so their neighbours' counts and shares take in part of that weight.", "These states are calculated without spin–orbit coupling, which would split Sn 5p.", "The remaining notes are on the crystal's structure and ground state.", "r²SCAN can give a metal moments that are too large, or that the real one lacks, and can choose the wrong order.", "r²SCAN's large moments on V made several metals' volumes over 5% too large in our tests."], "caution": "The crystal's structure or ground state is in some doubt; see the notes after the results.", "structure": {"cell": {"a": 7.318, "c": 8.754}, "sites": [["Ti", "9d", 0.254, 0, 0], ["V", "9e", 0.7411, 0, 0.5], ["Sn", "6c", 0, 0, 0.255]], "relaxed_in": "r²SCAN", "starting_structure": "a calculated one from the Open Quantum Materials Database"}, "values": {"filled_shells": {"Ti 3d": {"electrons_per_atom": 3.0, "centre_eV": -1.49, "lower_mark_eV": -3.7, "upper_mark_eV": -0.3}, "V 3d": {"electrons_per_atom": 4.0, "centre_eV": -1.46, "lower_mark_eV": -3.2, "upper_mark_eV": -0.4}, "Sn 5s": {"electrons_per_atom": 1.3, "centre_eV": -8.48, "lower_mark_eV": -9.3, "upper_mark_eV": -6.1}, "Sn 5p": {"electrons_per_atom": 3.3, "centre_eV": -3.27, "lower_mark_eV": -4.9, "upper_mark_eV": -1.4}}, "states_at_the_fermi_level_per_eV_per_atom": 0.86, "mean_states_per_eV_per_atom_in_ranges_from_the_fermi_level": {"−1.5 to 0 eV": 1.07, "−0.3 to 0 eV": 0.8, "0 to 0.3 eV": 0.83, "0 to 1.5 eV": 0.94}, "shares_at_the_fermi_level_percent": {"Ti 3d": 48, "V 3d": 40, "Sn 5p": 4, "the rest": 8}, "states_at_the_fermi_level_per_eV_per_atom_of_its_element": {"Ti 3d": 1.09, "V 3d": 0.91, "Sn 5s": 0.011, "Sn 5p": 0.14}}, "ground_state": {"method": "r²SCAN", "program": "our DFT code", "energy_above_hull_meV_per_atom": 102, "magnetic_order": "antiferromagnetic"}, "notes_on_the_results": {"notes": ["Within 1.5 eV of the Fermi level the density of states, per eV and atom and averaged over about 0.1 eV, is highest (1.53) at the lower end of that range. Within 1.5 eV of the Fermi level it is lowest (0.68) at +0.85 eV.", "The remaining notes are on the crystal's structure and ground state.", "In its magnetic order, a distortion shifts atoms by up to 0.05 Å, which is averaged out in the structure that is given."]}, "run_times": {"this_property": ["Our DFT code, r²SCAN single point with density of states (32 atoms, 6×6×6 k-mesh, 11×11×11 k-mesh for the density of states, spin-polarised): 15 min on 16 vCPUs (AMD EPYC)."]}}